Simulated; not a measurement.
{"formula": "GeSi", "crystal": "ordered SiGe", "space_group": "F-43m", "property": "how much a point defect lowers the lattice thermal conductivity", "of": {"defect": "Ga on Ge's site", "site": "4a (0, 0, 0)", "charge": -1, "unpaired_electrons": 0, "guest's_distance_from_that_site_in_r²SCAN_Å": 0.0, "masses_amu": {"Ga": 69.7, "Ge": 72.6}, "1e20_per_cm3_as_percent_of_the_atoms": 0.21}, "series": ["Defects on Ge's site in ordered SiGe, at a charge of −1, as scatterers of heat", "Ga on Ge's site in ordered SiGe, at each charge, as a scatterer of heat", "Ga on Ge's site in different crystals, at a charge of −1, as a scatterer of heat"], "method": {"programs": "VASP 6.6.1 for the forces, phono3py 4.13 for three-phonon scattering and the Boltzmann equation, FourPhonon 1.3 for four-phonon scattering, and our own scripts for the sum over the three lowest branches, isotope scattering (by Tamura's formula), relaxations, force constants and T-matrix", "steps": ["The defect's spin and starting structure were taken from a separate search of ours in VASP, among several structures. By that search's energies in r²SCAN, set against HSE06's band edges, this is its stable charge for Fermi levels from 0.03 to 1.09 eV above the valence-band top, in a gap of 1.09 eV.", "It was relaxed in r²SCAN in supercells of 64 and 216 sites, and from r²SCAN's structure in HSE06 and in PBEsol in 64, each at that method's own lattice constants, in a uniform background charge. Since one k-point can distort a defect in the small supercell, r²SCAN relaxed it there with 4 symmetric ones, and the force that one alone then leaves was taken out of the other two methods' relaxations. Its distances and stretching constants are given for the large supercell in r²SCAN, and for the small one in the other two.", "In each of those, force constants were calculated for the guest and its first neighbours, and for any far-moved or spin-bearing atoms and their neighbours, by moves of ±0.02 Å, with symmetry used for equivalent atoms. In r²SCAN's small supercell that was done for the nearest 17 atoms, out to about the second neighbours, and every method takes the outer ones' part from there. HSE06 and PBEsol take the change from the small supercell to the large one from r²SCAN. Further out, to about 11 Å, the change in the force constants comes from the defect's strain and the pure crystal's third-order constants.", "Each phonon's rate of scattering is the T-matrix's, which holds to all orders for one defect in an endless crystal (after Mingo and others, 2010). It's averaged over the defect's orientations, multiplied by the concentration, and added to the phonon's other rates. A rate that is given for a frequency is a weighted mean over the phonons within about 12% of it, each scaled to it as the fourth power (or within about 20% and as the square, for the pure crystal's). So near a sharp resonance it can be far from the rate at that very frequency. Mass and bonds interfere, so their separate parts don't add up to the whole. A resonance here is a frequency at which one scattering channel's phase shift rises through an odd multiple of π/2, where that channel scatters as strongly as it can. It may be sharp or very broad, and is counted only if the shift goes on by at least 0.1π before it falls back. The shifts are found with the crystal's spectrum smoothed over about 0.2% of its highest frequency, so a resonance that needs a sharper feature of that spectrum, such as a flat band's edge, isn't counted. In 200 tests on coarser grids of frequencies and wavevectors, 96% gave the same result within 3%. In the others the lowest resonance moved by up to 60%, or was found on only one grid.", "The pure crystal was relaxed in each method, at 0 K and with no thermal expansion. HSE06's was relaxed in r²SCAN with the hybrid's change in the forces and stress added, as found in a supercell of 64 atoms.", "Its harmonic force constants come from moving each atom by ±0.02 Å, in r²SCAN in a supercell of 216 atoms. HSE06's and PBEsol's are those, plus the method's own difference from r²SCAN in 64 atoms. Each supercell has one k-point, away from Γ, and a cutoff of 420 eV. The host's Ge has its d shell in the PAW core. The dipoles' long-range part has VASP's Born charges in PBEsol, and the electronic permittivity in r²SCAN from our DFT code.", "Its third- and fourth-order constants were fitted to the forces in small, randomly shaken supercells, in r²SCAN and in PBEsol. HSE06 has no fit of its own. It takes r²SCAN's, with the third order multiplied by 1.01, the ratio of the two methods' cubic forces in one shaken supercell.", "The conductivity is the lattice's alone, with three-phonon, four-phonon and natural isotope scattering, and is a mean over directions unless one is named. Relaxation times were summed over a mesh of 29,791 wavevectors, except in the three lowest branches, which our own script summed over 6,000 distinct ones that crowd towards Γ. There the three- and four-phonon rates are interpolated, with the three-phonon ones near Γ calculated on meshes two and four times as fine. For longer waves than were calculated, both are taken to fall as the square of the frequency. What the full solution of the Boltzmann equation adds to the relaxation times' result was taken from a mesh of 9,261 wavevectors, and the tunnelling between branches was added."], "known_error": "This method missed our pass mark against measurements at 300 K. For 11 impurities that give few free carriers, r²SCAN's added thermal resistivity is typically off by a factor of 1.6, either way, where the mark was 1.5. The worst three are off by 2.5 to 3, and the conductivity itself typically by 22%. Of 21 pairs of their samples that differ clearly, 15 are in the right order. A twelfth impurity gave no result. It's much worse for dopants that give free carriers. For five in Si, 3C-SiC and GaN, the measured added resistivity is typically four times r²SCAN's, and can be far more, probably because the carriers' own scattering is left out. So these values aren't those of a crystal with that many free carriers. The change in the force constants is cut off beyond the nearest atoms, in every method alike. Against r²SCAN's own forces for a frozen sound wave, on ten dopants, that put the bonds' part of the scattering off by about 10% in the middle of the acoustic band, and by a typical factor of 1.5 (2.7 at worst) at the lowest frequencies tested, either way. Against published calculations of 12 defects, r²SCAN's added resistivity is within 40% for nine. For three shallow dopants it's about two to four times smaller than theirs, which we haven't explained."}, "results": {"r²SCAN": {"mean_conductivity_at_300_K_without_free_carriers_W_per_m_K": {"pure": 128, "1e17 per cm³": 128, "1e18 per cm³": 128, "1e19 per cm³": 126, "1e20 per cm³": 116, "1e21 per cm³": 76.9}, "defects_per_cm3_that_lower_it_by": {"a tenth": 1e+20, "half": "over 1e21"}, "with_1e20_defects_per_cm3": {"fall_at_300_K_percent": 9.7, "added_thermal_resistivity_at_300_K_m_K_per_kW": 0.84, "conductivity_at_300_K_with_part_of_the_scattering_W_per_m_K": {"the change of mass alone": 128, "the change of the bonds alone": 113}, "other_conductivities_W_per_m_K": {"at 200 K": {"pure": 194, "with_defects": 173}, "at 400 K": {"pure": 95.0, "with_defects": 87.2}, "at 600 K": {"pure": 61.1, "with_defects": 57.5}, "with boundaries that limit free paths to 20 nm, at 300 K": {"pure": 10.5, "with_defects": 10.0}, "with boundaries that limit free paths to 100 nm, at 300 K": {"pure": 29.5, "with_defects": 27.0}, "with boundaries that limit free paths to 1000 nm, at 300 K": {"pure": 73.1, "with_defects": 64.6}}, "below_which_half_of_the_heat_is_carried_by_relaxation_times_at_300_K": {"frequency_THz": {"pure": 2.1}, "free_path_nm": {"pure": 780}}, "mean_scattering_rates_of_phonons_at_300_K_per_ns": {"0.5 THz": {"by_the_defects": 0.00094, "by_their_mass_alone": 1.6e-05, "by_their_bonds_alone": 0.00093, "in_the_pure_crystal": 0.74}, "1 THz": {"by_the_defects": 0.014, "by_their_mass_alone": 0.00027, "by_their_bonds_alone": 0.014, "in_the_pure_crystal": 1.9}, "1.5 THz": {"by_the_defects": 0.073, "by_their_mass_alone": 0.0016, "by_their_bonds_alone": 0.077, "in_the_pure_crystal": 2.6}, "2 THz": {"by_the_defects": 0.3, "by_their_mass_alone": 0.0069, "by_their_bonds_alone": 0.35, "in_the_pure_crystal": 4.0}, "3 THz": {"by_the_defects": 8.1, "by_their_mass_alone": 0.11, "by_their_bonds_alone": 10, "in_the_pure_crystal": 22}, "4 THz": {"by_the_defects": 7.9, "by_their_mass_alone": 0.18, "by_their_bonds_alone": 9.5, "in_the_pure_crystal": 33}}}, "lowest_resonance": "none up to 4.8 THz, below which over 90% of the pure crystal's heat is carried", "the_guest's_neighbours": [{"to": "4 Si", "distance_Å": 2.38, "stretching_constant_eV_per_Å2": 7.1}], "Ge's_neighbours_in_the_pure_crystal": [{"to": "4 Si", "distance_Å": 2.4, "stretching_constant_eV_per_Å2": 7.3}], "principal_stiffnesses_against_moving_that_atom_alone_eV_per_Å2": {"Ga": [11.2, 11.2, 11.2], "Ge in the pure crystal": [12.7, 12.7, 12.7]}}, "HSE06": {"mean_conductivity_at_300_K_without_free_carriers_W_per_m_K": {"pure": 133, "1e17 per cm³": 133, "1e18 per cm³": 133, "1e19 per cm³": 131, "1e20 per cm³": 118, "1e21 per cm³": 75.8}, "defects_per_cm3_that_lower_it_by": {"a tenth": 8.3e+19, "half": "over 1e21"}, "with_1e20_defects_per_cm3": {"fall_at_300_K_percent": 12, "added_thermal_resistivity_at_300_K_m_K_per_kW": 0.98, "conductivity_at_300_K_with_part_of_the_scattering_W_per_m_K": {"the change of mass alone": 133, "the change of the bonds alone": 115}, "other_conductivities_W_per_m_K": {"at 200 K": {"pure": 203, "with_defects": 177}, "at 400 K": {"pure": 99.5, "with_defects": 89.5}, "at 600 K": {"pure": 64.4, "with_defects": 59.6}, "with boundaries that limit free paths to 20 nm, at 300 K": {"pure": 10.7, "with_defects": 10.2}, "with boundaries that limit free paths to 100 nm, at 300 K": {"pure": 30.5, "with_defects": 27.2}, "with boundaries that limit free paths to 1000 nm, at 300 K": {"pure": 75.5, "with_defects": 65.0}}, "below_which_half_of_the_heat_is_carried_by_relaxation_times_at_300_K": {"frequency_THz": {"pure": 2.2}, "free_path_nm": {"pure": 810}}, "mean_scattering_rates_of_phonons_at_300_K_per_ns": {"0.5 THz": {"by_the_defects": 0.0011, "by_their_mass_alone": 1.5e-05, "by_their_bonds_alone": 0.0011, "in_the_pure_crystal": 0.68}, "1 THz": {"by_the_defects": 0.017, "by_their_mass_alone": 0.00026, "by_their_bonds_alone": 0.017, "in_the_pure_crystal": 1.9}, "1.5 THz": {"by_the_defects": 0.085, "by_their_mass_alone": 0.0015, "by_their_bonds_alone": 0.089, "in_the_pure_crystal": 2.6}, "2 THz": {"by_the_defects": 0.36, "by_their_mass_alone": 0.0066, "by_their_bonds_alone": 0.41, "in_the_pure_crystal": 3.8}, "3 THz": {"by_the_defects": 10, "by_their_mass_alone": 0.1, "by_their_bonds_alone": 13, "in_the_pure_crystal": 22}, "4 THz": {"by_the_defects": 9.4, "by_their_mass_alone": 0.17, "by_their_bonds_alone": 11, "in_the_pure_crystal": 30}}}, "lowest_resonance": "none up to 4.9 THz, below which over 90% of the pure crystal's heat is carried", "the_guest's_neighbours": [{"to": "4 Si", "distance_Å": 2.39, "stretching_constant_eV_per_Å2": 7.3}], "Ge's_neighbours_in_the_pure_crystal": [{"to": "4 Si", "distance_Å": 2.4, "stretching_constant_eV_per_Å2": 7.7}], "principal_stiffnesses_against_moving_that_atom_alone_eV_per_Å2": {"Ga": [11.3, 11.3, 11.3], "Ge in the pure crystal": [13.1, 13.1, 13.1]}}, "PBEsol": {"mean_conductivity_at_300_K_without_free_carriers_W_per_m_K": {"pure": 107, "1e17 per cm³": 107, "1e18 per cm³": 107, "1e19 per cm³": 106, "1e20 per cm³": 97.5, "1e21 per cm³": 66.4}, "defects_per_cm3_that_lower_it_by": {"a tenth": 1.1e+20, "half": "over 1e21"}, "with_1e20_defects_per_cm3": {"fall_at_300_K_percent": 9.1, "added_thermal_resistivity_at_300_K_m_K_per_kW": 0.93, "conductivity_at_300_K_with_part_of_the_scattering_W_per_m_K": {"the change of mass alone": 107, "the change of the bonds alone": 95.9}, "other_conductivities_W_per_m_K": {"at 200 K": {"pure": 168, "with_defects": 150}, "at 400 K": {"pure": 77.5, "with_defects": 71.8}, "at 600 K": {"pure": 48.1, "with_defects": 45.7}, "with boundaries that limit free paths to 20 nm, at 300 K": {"pure": 9.7, "with_defects": 9.29}, "with boundaries that limit free paths to 100 nm, at 300 K": {"pure": 26.1, "with_defects": 23.7}, "with boundaries that limit free paths to 1000 nm, at 300 K": {"pure": 61.0, "with_defects": 54.2}}, "below_which_half_of_the_heat_is_carried_by_relaxation_times_at_300_K": {"frequency_THz": {"pure": 1.9}, "free_path_nm": {"pure": 840}}, "mean_scattering_rates_of_phonons_at_300_K_per_ns": {"0.5 THz": {"by_the_defects": 0.0014, "by_their_mass_alone": 1.9e-05, "by_their_bonds_alone": 0.0013, "in_the_pure_crystal": 0.9}, "1 THz": {"by_the_defects": 0.021, "by_their_mass_alone": 0.00034, "by_their_bonds_alone": 0.021, "in_the_pure_crystal": 2.1}, "1.5 THz": {"by_the_defects": 0.11, "by_their_mass_alone": 0.0021, "by_their_bonds_alone": 0.12, "in_the_pure_crystal": 2.7}, "2 THz": {"by_the_defects": 0.88, "by_their_mass_alone": 0.012, "by_their_bonds_alone": 1.1, "in_the_pure_crystal": 7.5}, "3 THz": {"by_the_defects": 13, "by_their_mass_alone": 0.17, "by_their_bonds_alone": 15, "in_the_pure_crystal": 34}, "4 THz": {"by_the_defects": 12, "by_their_mass_alone": 0.18, "by_their_bonds_alone": 14, "in_the_pure_crystal": 35}}}, "lowest_resonance": "none up to 4.4 THz, below which over 90% of the pure crystal's heat is carried", "the_guest's_neighbours": [{"to": "4 Si", "distance_Å": 2.38, "stretching_constant_eV_per_Å2": 7.0}], "Ge's_neighbours_in_the_pure_crystal": [{"to": "4 Si", "distance_Å": 2.41, "stretching_constant_eV_per_Å2": 7.2}], "principal_stiffnesses_against_moving_that_atom_alone_eV_per_Å2": {"Ga": [10.6, 10.6, 10.6], "Ge in the pure crystal": [12.0, 12.0, 12.0]}}}, "agreement": "At 300 K, 1e20 of these defects per cm³ lower the mean conductivity by 9.7% in r²SCAN, 12% in HSE06 and 9.1% in PBEsol. So the methods agree closely on the added resistivity, whose largest value is 1.17 times the smallest. Beside that of the Ge that it replaces, the guest's mean stiffness is 12% lower in r²SCAN, 14% lower in HSE06 and 11% lower in PBEsol. In every method the change of the bonds alone scatters more than that of mass. None of them has a resonance in the range that was searched.", "structure": {"host": {"cell_in_Å": {"r²SCAN": {"a": 5.553}, "HSE06": {"a": 5.546}, "PBEsol": {"a": 5.56}}, "sites_in_r²SCAN": [["Ge", "4a", 0.0, 0.0, 0.0], ["Si", "4c", 0.25, 0.25, 0.25]], "starting_structure": "a calculated one from the Materials Project"}, "the_guest's_place_in_r²SCAN_as_fractions_of_the_cell": [0.001, 0.001, 0.0], "nearby_atoms_in_r²SCAN_in_Å_from_the_guest_with_x_along_a_and_y_in_the_plane_of_a_and_b": [["Ga", 0.0, 0.0, 0.0], ["Si", 1.37, 1.37, 1.38], ["Si", -1.38, -1.38, 1.38], ["Si", -1.38, 1.37, -1.37], ["Si", 1.37, -1.38, -1.37], ["Ge", 2.77, 2.77, 0.02], ["Ge", -2.77, -2.77, 0.02], ["Ge", -2.78, 0.02, -2.77], ["Ge", -0.02, 2.77, -2.77], ["Ge", 2.77, 0.02, 2.78], ["Ge", -0.02, -2.77, 2.77], ["Ge", 2.77, -2.78, -0.02], ["Ge", 0.02, -2.78, -2.77], ["Ge", 2.77, -0.02, -2.77], ["Ge", -2.78, 2.77, -0.02], ["Ge", -2.77, -0.02, 2.77], ["Ge", 0.02, 2.77, 2.78]]}, "notes": {"on all the methods": ["These values are for this defect alone, spread at random, with no clusters or precipitates. The higher concentrations may be far more than the crystal can dissolve.", "A charged defect comes with free carriers or with other defects that balance its charge, and their own scattering is left out, as is any heat that carriers conduct. For a shallow dopant, the free carriers can scatter more than the dopant does.", "Spin–orbit coupling is left out.", "In r²SCAN, the added resistivity at 1e20 per cm³ changes by 0.78% without the finest mesh of wavevectors, by relaxation times, and by 5.6% if the second neighbours' own force constants come from the strain alone.", "The real material's atoms are disordered, which scatters phonons strongly. This ordered model conducts much better, so a defect lowers its conductivity by a larger share.", "The pure crystal's own force constants and scattering rates were calculated once beforehand, in 105 core-hours, which the runs below leave out.", "VASP prints its BRMIX warning once in a charged cell's first, rough run, since that starts from neutral atoms' density. That one is harmless."]}, "run_times": ["r²SCAN relaxation in VASP, 2 runs (64 to 216 atoms): 392 to 1,227 s each on 32 vCPUs (AMD EPYC, Intel Xeon).", "r²SCAN relaxation in VASP (64 atoms): 189 s on 16 vCPUs (AMD EPYC).", "r²SCAN force constants in VASP (64 atoms): 656 s on 16 vCPUs (AMD EPYC).", "the change in the force constants, and the supercell's stability, 4 runs: 2 s each on 4 vCPUs (AMD EPYC, Intel Xeon).", "r²SCAN force constants in VASP, 2 runs (216 atoms): 984 to 1,191 s each on 32 vCPUs (AMD EPYC, Intel Xeon).", "the T-matrix, and the Boltzmann equation in phono3py, 3 runs: 391 to 438 s each on 16 vCPUs (AMD EPYC).", "the scattering's phase shifts, for any resonances, 3 runs: 83 to 101 s each on 16 vCPUs (Intel Xeon).", "HSE06 relaxation in VASP (64 atoms): 256 s on 16 vCPUs (Intel Xeon).", "HSE06 force constants in VASP (64 atoms): 1,441 s on 16 vCPUs (AMD EPYC).", "PBEsol relaxation in VASP (64 atoms): 37 s on 16 vCPUs (Intel Xeon).", "PBEsol force constants in VASP (64 atoms): 186 s on 16 vCPUs (AMD EPYC)."]}